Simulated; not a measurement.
{"formula": "Ba3Lu2Zn5O11", "space_group": "F-43m", "property": "spin–orbit splittings at the band edges", "method": {"name": "r²SCAN with spin–orbit coupling", "program": "dft", "known_error": "In our tests on 11 semiconductors with no atom heavier than tellurium, r²SCAN's split-off energies were typically 5% under the measured ones (in Carrier and Wei, arXiv:cond-mat/0403409), while its gaps are usually too narrow, and its spin splittings have had only one test against measurement (Sakano et al., arXiv:1205.3005)."}, "notes": ["The bands, and so the gap, were made self-consistent with spin–orbit coupling, with no atom moved.", "r²SCAN puts lutetium's filled 4f level too high, so it may form the valence top here or mix into it, where a real crystal's doesn't.", "The remaining notes are on the crystal's structure and ground state.", "The gap in r²SCAN is typically 20 to 30% too narrow, by our tests."], "values": {"r²SCAN_gap_without_the_coupling_eV": 2.72, "r²SCAN_gap_with_the_coupling_eV": 2.57, "valence_top_at": "Γ", "conduction_bottom_at": "Γ", "valence_split_off_energy_eV": 0.11, "valence_spin_splitting_meV": 0, "valence_spin_splitting_coefficient_α_eV_Å": "under 0.05", "conduction_spin_splitting_meV": 0, "conduction_spin_splitting_coefficient_α_eV_Å": "under 0.05"}, "structure": {"cell": {"a": 13.452}, "sites": [["Ba", "24f", 0.2057, 0, 0], ["Lu", "16e", 0.3362, 0.3362, 0.3362], ["Zn", "16e", 0.5835, 0.5835, 0.5835], ["Zn", "24g", 0.5833, 0.25, 0.25], ["O", "4a", 0, 0, 0], ["O", "4b", 0.5, 0.5, 0.5], ["O", "16e", 0.169, 0.169, 0.169], ["O", "16e", 0.8416, 0.8416, 0.8416], ["O", "48h", 0.1659, 0.1659, 0.4996]], "relaxed_in": "r²SCAN", "starting_structure": "a measured one from the Crystallography Open Database"}, "ground_state": {"method": "r²SCAN", "program": "dft", "energy_above_hull_meV_per_atom": 0, "magnetic_order": "none"}, "notes_on_the_results": {"notes": ["Without the coupling, the valence edge at Γ is a threefold level. With it, the edge there is twofold, counting spins, and a fourfold level lies 114 meV lower, which is the split-off energy. The coupling has the reverse of its sign in p orbitals, so papers often give this energy a minus sign.", "Without the coupling, the conduction edge isn't a threefold level that lies clear of the other bands, so it gets no split-off energy.", "Spins at the valence edge: the band's two branches lie within 1 meV of each other. Near Γ they have no splitting that is linear in k, or one with a coefficient under 0.05 eV Å.", "Spins at the conduction edge: the band's two branches lie within 1 meV of each other. Near Γ they have no splitting that is linear in k, or one with a coefficient under 0.05 eV Å."]}, "run_times": {"this_property": ["r²SCAN+SOC single point with band energies (42 atoms, 16 k-points, with a search for the band edges over many further k-points): 2.7 min on 16 vCPUs (AMD EPYC)."]}}